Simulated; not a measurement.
{"formula": "C10H18O4Pb", "space_group": "P-1", "property": "spin–orbit splittings at the band edges", "method": {"name": "r²SCAN with spin–orbit coupling", "program": "dft", "known_error": "In our tests on 11 semiconductors with no atom heavier than tellurium, r²SCAN's split-off energies were typically 5% under the measured ones (in Carrier and Wei, arXiv:cond-mat/0403409), while its gaps are usually too narrow, and its spin splittings have had only one test against measurement (Sakano et al., arXiv:1205.3005)."}, "notes": ["The bands, and so the gap, were made self-consistent with spin–orbit coupling, with no atom moved.", "The crystal has an inversion, which with time reversal keeps every level twofold, so no band's spins are split.", "Coordinates of k are in the reciprocal axes of the conventional cell.", "The remaining notes are on the crystal's structure and ground state.", "The gap in r²SCAN+rVV10 is typically 20 to 30% too narrow, by our tests.", "With spin–orbit coupling a gap in r²SCAN+rVV10 is usually too narrow, so it needn't be nearer the real one than the gap without."], "values": {"r²SCAN_gap_without_the_coupling_eV": 4.64, "r²SCAN_gap_with_the_coupling_eV": 4.38, "valence_top_at": "near k = (0.33, −0.5, 0.33)", "conduction_bottom_at": "near k = (0, 0.25, −0.5)", "valence_spin_splitting_meV": 0, "valence_spin_splitting_coefficient_α_eV_Å": 0, "conduction_spin_splitting_meV": 0, "conduction_spin_splitting_coefficient_α_eV_Å": 0}, "structure": {"cell": {"a": 4.59, "b": 7.12, "c": 17.781, "alpha": 91.51, "beta": 95.51, "gamma": 90.38}, "sites": [["Pb", "2i", 0.2229, 0.2568, 0.0411], ["H", "2i", 0.0365, 0.7001, 0.4895], ["H", "2i", 0.0747, 0.1305, 0.3128], ["H", "2i", 0.1436, 0.13, 0.458], ["H", "2i", 0.1422, 0.8556, 0.2275], ["H", "2i", 0.2017, 0.3621, 0.3155], ["H", "2i", 0.2127, 0.5406, 0.6092], ["H", "2i", 0.1772, 0.863, 0.3721], ["H", "2i", 0.2631, 0.3662, 0.4616], ["H", "2i", 0.2683, 0.5365, 0.7553], ["H", "2i", 0.2633, 0.6212, 0.2295], ["H", "2i", 0.2662, 0.2658, 0.6966], ["H", "2i", 0.3354, 0.7743, 0.6114], ["H", "2i", 0.3214, 0.6346, 0.3769], ["H", "2i", 0.3278, 0.3011, 0.8445], ["H", "2i", 0.4102, 0.7617, 0.7552], ["H", "2i", 0.3996, 0.0363, 0.6993], ["H", "2i", 0.4185, 0.0584, 0.8413], ["H", "2i", 0.4818, 0.1757, 0.5761], ["C", "2i", 0.0024, 0.2766, 0.3155], ["C", "2i", 0.0687, 0.2755, 0.4587], ["C", "2i", 0.0786, 0.7268, 0.8281], ["C", "2i", 0.1381, 0.6866, 0.6114], ["C", "2i", 0.2034, 0.6842, 0.7544], ["C", "2i", 0.2829, 0.7668, 0.0883], ["C", "2i", 0.3378, 0.7678, 0.2295], ["C", "2i", 0.3797, 0.7829, 0.3727], ["C", "2i", 0.4679, 0.1838, 0.6982], ["C", "2i", 0.4925, 0.7989, 0.1582], ["O", "2i", 0.1741, 0.6056, 0.0742], ["O", "2i", 0.1779, 0.2098, 0.1728], ["O", "2i", 0.215, 0.9027, 0.0452], ["O", "2i", 0.2282, 0.6958, 0.8904]], "relaxed_in": "r²SCAN+rVV10", "starting_structure": "a measured one from the Crystallography Open Database"}, "ground_state": {"method": "r²SCAN+rVV10", "program": "dft", "energy_above_hull_meV_per_atom": 60, "magnetic_order": "none"}, "notes_on_the_results": {"notes": ["Without the coupling, neither edge is a threefold level that lies clear of the other bands, so no split-off energy is given.", "The remaining notes are on the crystal's structure and ground state.", "Its volume ends 5% smaller than in the measured structure from which it began. The calculation leaves out thermal and zero-point expansion."]}, "run_times": {"this_property": ["r²SCAN single point, 2 runs (66 atoms): 10 s (16 k-points) and 28 s (80 k-points) on 16 vCPUs (AMD EPYC).", "r²SCAN single point with band energies, 2 runs (66 atoms, 16 k-points): 23 s (bands at 45 k-points) and 29 s (bands at 67 k-points) on 16 vCPUs (AMD EPYC).", "r²SCAN+SOC single point with band energies (66 atoms, 16 k-points, with a search for the band edges over many further k-points): 38 s on 16 vCPUs (AMD EPYC).", "Together these used 34 vCPU-minutes."]}}